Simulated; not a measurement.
{"formula": "Hf6Co16Ge7", "space_group": "Fm-3m", "property": "altermagnetism and spin splitting", "method": {"name": "r²SCAN", "program": "dft", "known_error": "Its classing of a given order agreed with a second analysis for all 137 antiferromagnets in our tests, so it is as sure as the calculated order and structure."}, "notes": ["The values leave out spin–orbit coupling.", "The remaining notes are on the crystal's structure and ground state.", "r²SCAN puts the magnetic metals Cr, Fe and Co too low in energy beside many of their compounds, so one that has been made can seem unstable, most of all where that element is among its competing phases.", "r²SCAN can give a metal moments that are too large, or that the real one lacks, and can choose the wrong order."], "structure": {"cell": {"a": 11.497}, "sites": [["Hf", "24e", 0.2932, 0, 0], ["Co", "32f", 0.1202, 0.1202, 0.1202], ["Co", "32f", 0.3267, 0.3267, 0.3267], ["Ge", "4a", 0, 0, 0], ["Ge", "24d", 0, 0.25, 0.25]], "relaxed_in": "r²SCAN", "starting_structure": "a calculated one from the Materials Project"}, "values": {"is_altermagnet": false, "largest_spin_moment_within_a_sphere_μB": 1.26, "best_other_order_less_best_altermagnet_meV_per_magnetic_atom": -74}, "ground_state": {"method": "r²SCAN", "program": "dft", "energy_above_hull_meV_per_atom": 23, "magnetic_order": "antiferromagnetic"}, "notes_on_the_results": {"notes": ["In the calculated order, spins are parallel out to 2.53 Å, and opposed in all of the Co1–Co1 pairs at 2.76 Å and in none at 3.91 Å. An element's sites are numbered as they come in the structure. The real crystal's pattern can be another.", "It isn't an altermagnet, since an inversion takes one spin's atoms to the other's, which makes the two spins' bands the same at every k-point. Of the orders that were searched, the best altermagnet lies 74 meV per Co higher. That compares the best order of each sort on the structure and k-points of the search's rougher runs, and so leaves out what each gains by relaxing."]}}